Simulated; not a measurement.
{"formula": "Zr3CoGa5", "space_group": "P-62m", "property": "optical response and colour of a metal", "method": {"name": "r²SCAN", "program": "dft", "known_error": "In our tests on 21 metals, its reflectance near 633 nm missed the measured one by 4 percentage points in the median, but by 19 to 28 in copper, TiN and AuAl₂, and in an earlier test by 38 in VN."}, "notes": ["The spectrum is that of independent particles, without local fields or spin–orbit coupling. The free electrons' damping isn't calculated, but taken as 0.1 eV. The transitions between bands are smeared by 0.1 eV, and their lifetimes, which would smooth peaks and dips, are left out.", "A reflectance is a flat surface's at normal incidence, and the colour is that of its mirror reflection in daylight. They and ε are means over polarisations. The film is free-standing and has that mean ε, and the sunlight is AM1.5G. The sphere is far smaller than the wavelength, and a value for a range is a mean over photon energy. The dip is the lowest clear local minimum from 390 to 750 nm, and its place is only rough.", "The lowest plasmon is taken as the first energy at which ε₁ rises through zero with an ε₂ under 2, or under 5 if that zero is sharp. The strongest peak of energy loss can lie far higher. Over 8 eV ε₁ often grazes zero, so the plasmon can be many eV wide, and another zero could have counted. Its energy hasn't been tested against measurement."], "structure": {"cell": {"a": 6.604, "c": 3.961}, "sites": [["Zr", "3f", 0.3964, 0, 0], ["Co", "1a", 0, 0, 0], ["Ga", "2d", "1/3", "2/3", 0.5], ["Ga", "3g", 0.76, 0, 0.5]], "relaxed_in": "r²SCAN", "starting_structure": "a guess, made by putting other elements into another crystal's structure, and relaxing or resizing it with learned potentials"}, "values": {"unscreened_plasma_energy_of_free_electrons_eV": 3.18, "least_unscreened_plasma_energy_over_polarisations_eV": 2.95, "polarisation_of_plasmon_and_onset": "along c", "lowest_plasmon_eV": 16.24, "interband_onset_eV": null, "reflectance_percent": {"450 nm": 48, "550 nm": 53, "633 nm": 57, "650 nm": 57}, "permittivity_at_633_nm": {"ε1": 6.3, "ε2": 30}, "dip_in_reflectance": {"wavelength_nm": 400, "reflectance_percent": 47}, "interband_ε2": {"0.5 eV": 26, "0.75 eV": 16, "1 eV": 17, "1.25 eV": 22, "1.5 eV": 25, "2 eV": 28, "3 eV": 18, "5 eV": 13}, "colour_CIELAB": {"L*": 78, "a*": 2, "b*": 4, "C*": 5}, "sunlight_absorbed_by_an_opaque_piece_percent": 48, "daylight_through_a_10_nm_film_percent": 19, "width_of_hyperbolic_range_eV": 0.0, "absorption_of_a_small_sphere_in_water_um2_per_um3": {"400 to 700 nm": 11, "700 to 1350 nm": 3.2}, "mean_interband_ε2_from_800_to_2500_nm": 20}, "ground_state": {"method": "r²SCAN", "program": "dft", "energy_above_hull_meV_per_atom": 0, "magnetic_order": "none"}, "notes_on_the_results": {"notes": ["The free electrons' plasma energy is 3.18 eV (3.0 across c and 3.6 along c). The plasmon is given for light polarised along c, where the crystal conducts best. That polarisation's ε₁ first rises through zero at 0.63 eV, but with an ε₂ of 15 that is too damped to count as a plasmon. The lowest zero that is sharp, or has little loss, is the plasmon at 16.24 eV.", "Up to 8 eV, the mean ε₂ of the transitions between bands has a local peak of 32 at 1.8 eV. For light polarised along c, the ε₂ of the transitions between bands is already over 1 at 0.3 eV, the lowest energy that is looked at, so no onset is given. A clear window, in which it stays under 1 just above the plasmon, is looked for only where the plasmon lies under 5 eV.", "At 633 nm, depending on the polarisation, it reflects 58% across c and 55% along c, a contrast of 3 points.", "The absorption of a small sphere of it in water has no strong, clear peak between 0.5 and 5 eV, but rises to 38 μm² per μm³ by 5 eV. The sphere's plasmon needs ε₁ near −3.5 and a small ε₂.", "From 3.81 eV to 4.14 eV, ε₁ is negative for one polarisation and positive for another, and that is the widest of several such stretches. But to count as hyperbolic it has to be larger in size than ε₂ in both, and no such range is 0.05 eV wide. Within that stretch it comes nearest at 4.00 eV, where ε is −3.1 + 15i across c and 1.3 + 15i along c."]}, "run_times": {"this_property": ["r²SCAN single point with independent-particle optics (9 atoms, 539 k-points, 126 bands, k·p interpolation between the k-points): 71 s on 4 vCPUs (AMD EPYC)."]}}